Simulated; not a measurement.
{"formula": "Sc4O4Se3", "space_group": "Amm2", "property": "infrared spectrum", "method": {"name": "r²SCAN, from the harmonic vibrations at Γ and the Born charges", "program": "dft", "known_error": "In our tests of r²SCAN on 200 measured infrared and Raman lines of 41 crystals, half of the frequencies were within 1.6% and nine in ten within 7%, soft ones worst, but no intensity was compared with a measurement."}, "notes": ["By symmetry, the optical modes are 3A2, seen in Raman spectra alone; and 10A1 + 10B1 + 7B2, seen in both Raman and infrared spectra.", "Only a few kinds of bond are examined in naming a mode's motion, so it may also stretch others.", "The lines are at their harmonic, transverse frequencies, and a negative one is imaginary. Stability away from Γ wasn't calculated. Intensities are areas, averaged over directions and for a mole of the formula as it's written. A relative one has the largest as 100, and is null where symmetry forbids the line. Brackets give the direction of the field that is absorbed. Only the main shares of the kinetic energy are given."], "caution": "Some of these results are doubtful; see the notes after them.", "structure": {"cell": {"a": 8.048, "b": 3.58, "c": 11.667}, "sites": [["Sc", "2a", 0, 0, 0.0093], ["Sc", "2b", 0.5, 0, 0], ["Sc", "4c", 0.2411, 0, 0.3462], ["O", "2a", 0, 0, 0.4236], ["O", "2b", 0.5, 0, 0.4063], ["O", "4c", 0.246, 0, 0.9388], ["Se", "2a", 0, 0, 0.6968], ["Se", "4c", 0.3492, 0, 0.6712]], "relaxed_in": "r²SCAN", "starting_structure": "a calculated one, made by putting other elements into a structure from the Materials Project or the Crystallography Open Database and relaxing it with the learned potential PET-OMat"}, "values": {"infrared_active_lines": 27, "strongest_line_cm-1": null, "as_calculated_for_the_unstable_structure": {"strongest_line_cm-1": 392, "its_intensity_km_per_mol": 3637, "total_intensity_km_per_mol": 11819, "highest_polar_longitudinal_frequency_cm-1": 596, "lines": [{"frequency_cm-1": -25, "symmetry": "B2 (∥ b)", "relative_intensity": 1, "raman_active": true, "kinetic_energy": "Se 96%"}, {"frequency_cm-1": 51, "symmetry": "B1 (∥ a)", "relative_intensity": 6, "raman_active": true, "kinetic_energy": "Se 51%, Sc 38%"}, {"frequency_cm-1": 91, "symmetry": "A1 (∥ c)", "relative_intensity": 1, "raman_active": true, "kinetic_energy": "Se 73%, Sc 19%"}, {"frequency_cm-1": 102, "symmetry": "A2", "relative_intensity": null, "raman_active": true, "kinetic_energy": "Se 94%"}, {"frequency_cm-1": 106, "symmetry": "B2 (∥ b)", "relative_intensity": 14, "raman_active": true, "kinetic_energy": "Se 52%, Sc 40%"}, {"frequency_cm-1": 113, "symmetry": "B1 (∥ a)", "relative_intensity": 1, "raman_active": true, "kinetic_energy": "Se 59%, Sc 32%"}, {"frequency_cm-1": 156, "symmetry": "B1 (∥ a)", "relative_intensity": 16, "raman_active": true, "kinetic_energy": "Se 84%, Sc 15%"}, {"frequency_cm-1": 156, "symmetry": "A1 (∥ c)", "relative_intensity": 11, "raman_active": true, "kinetic_energy": "Se 49%, Sc 49%"}, {"frequency_cm-1": 179, "symmetry": "B1 (∥ a)", "relative_intensity": 0, "raman_active": true, "kinetic_energy": "Se 50%, Sc 49%"}, {"frequency_cm-1": 192, "symmetry": "B2 (∥ b)", "relative_intensity": 0, "raman_active": true, "kinetic_energy": "Sc 93%"}, {"frequency_cm-1": 194, "symmetry": "A2", "relative_intensity": null, "raman_active": true, "kinetic_energy": "Sc 89%"}, {"frequency_cm-1": 205, "symmetry": "A1 (∥ c)", "relative_intensity": 7, "raman_active": true, "kinetic_energy": "Sc 64%, Se 31%"}, {"frequency_cm-1": 224, "symmetry": "B1 (∥ a)", "relative_intensity": 0, "raman_active": true, "kinetic_energy": "Sc 94%"}, {"frequency_cm-1": 230, "symmetry": "B2 (∥ b)", "relative_intensity": 0, "raman_active": true, "kinetic_energy": "Sc 97%"}, {"frequency_cm-1": 241, "symmetry": "A1 (∥ c)", "relative_intensity": 1, "raman_active": true, "kinetic_energy": "Se 89%"}, {"frequency_cm-1": 279, "symmetry": "A1 (∥ c)", "relative_intensity": 0, "raman_active": true, "kinetic_energy": "Sc 75%, O 23%"}, {"frequency_cm-1": 286, "symmetry": "B1 (∥ a)", "relative_intensity": 5, "raman_active": true, "kinetic_energy": "Sc 69%, O 27%", "motion": "stretches Sc–O"}, {"frequency_cm-1": 326, "symmetry": "B1 (∥ a)", "relative_intensity": 77, "raman_active": true, "kinetic_energy": "O 68%, Sc 32%", "motion": "stretches Sc–O"}, {"frequency_cm-1": 335, "symmetry": "A1 (∥ c)", "relative_intensity": 0, "raman_active": true, "kinetic_energy": "Sc 84%"}, {"frequency_cm-1": 377, "symmetry": "A1 (∥ c)", "relative_intensity": 0, "raman_active": true, "kinetic_energy": "O 83%, Sc 17%"}, {"frequency_cm-1": 392, "symmetry": "B2 (∥ b)", "relative_intensity": 100, "raman_active": true, "kinetic_energy": "O 80%, Sc 20%", "motion": "stretches Sc–O"}, {"frequency_cm-1": 395, "symmetry": "B1 (∥ a)", "relative_intensity": 2, "raman_active": true, "kinetic_energy": "O 78%, Sc 21%"}, {"frequency_cm-1": 400, "symmetry": "A1 (∥ c)", "relative_intensity": 3, "raman_active": true, "kinetic_energy": "O 76%, Sc 22%"}, {"frequency_cm-1": 453, "symmetry": "A2", "relative_intensity": null, "raman_active": true, "kinetic_energy": "O 94%", "motion": "stretches Sc–O"}, {"frequency_cm-1": 460, "symmetry": "A1 (∥ c)", "relative_intensity": 65, "raman_active": true, "kinetic_energy": "O 85%", "motion": "stretches Sc–O"}, {"frequency_cm-1": 462, "symmetry": "B2 (∥ b)", "relative_intensity": 7, "raman_active": true, "kinetic_energy": "O 94%", "motion": "stretches Sc–O"}, {"frequency_cm-1": 511, "symmetry": "B1 (∥ a)", "relative_intensity": 0, "raman_active": true, "kinetic_energy": "O 94%", "motion": "stretches Sc–O"}, {"frequency_cm-1": 525, "symmetry": "B1 (∥ a)", "relative_intensity": 0, "raman_active": true, "kinetic_energy": "O 93%", "motion": "stretches Sc–O"}, {"frequency_cm-1": 539, "symmetry": "B2 (∥ b)", "relative_intensity": 3, "raman_active": true, "kinetic_energy": "O 96%", "motion": "stretches Sc–O"}, {"frequency_cm-1": 547, "symmetry": "A1 (∥ c)", "relative_intensity": 0, "raman_active": true, "kinetic_energy": "O 88%", "motion": "stretches Sc–O"}]}}, "ground_state": {"method": "r²SCAN", "program": "dft", "energy_above_hull_meV_per_atom": 49, "magnetic_order": "none"}, "notes_on_the_results": {"notes": ["No line or strength counts as a value, since the structure is unstable.", "The Born charges, as means over directions and each element's atoms, are 4.19 for Sc, −2.88 for O and −1.74 for Se. A line's dipole needn't follow from the mean Born charges, since their principal values run from 3.37 to 4.86 for Sc and from −7.38 to 1.75 for Se.", "An imaginary frequency means that in r²SCAN the crystal would distort along that vibration. Moving the atoms along the vibration at 25i cm⁻¹ would lower the space group to Pm.", "The remaining notes are on the crystal's structure and ground state.", "At its size, the gap in r²SCAN is typically 20 to 40% too narrow, by our tests, and can be under half the real one."]}, "run_times": {"this_property": ["r²SCAN DFPT Γ-point phonons, permittivity and Born charges with their ground state (11 atoms, 144 k-points, 864-point k-mesh for the density and further k-points of its own for the field's response): 1.7 min on 16 vCPUs (AMD EPYC).", "r²SCAN DFPT Γ-point phonons with their ground state (11 atoms, 576 k-points): 7 s on one H100 GPU.", "Together these used 27 vCPU-minutes and 7 s of an H100."]}}